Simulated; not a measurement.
{"formula": "La2HfO5", "space_group": "Pnma", "property": "elastic stiffness", "method": {"name": "r²SCAN, from the stresses under strains of about 1% with the atoms relaxed, at 0 K", "program": "dft", "known_error": "In our tests of r²SCAN on semiconductors and insulators without moments, the bulk modulus was typically 6% from the measured one (167 crystals), and the shear modulus 4%, mostly too high (57)."}, "notes": ["The constants are the independent ones, in Voigt's notation, with x along a and y in the plane of a and b.", "The first three moduli are a polycrystal's, as Hill's means of Reuss's and Voigt's bounds, and they give the sound speeds and the Debye temperature. The hydrostatic bulk modulus is a single crystal's, in the limit of zero pressure. The minimum conductivity is Cahill's estimate of what vibrations alone would carry in the same solid fully disordered, at high temperature, and isn't the crystal's.", "An elastically stable crystal can still have unstable vibrations.", "The values leave out spin–orbit coupling.", "The remaining notes are on the crystal's structure and ground state.", "The gap in r²SCAN is typically 20 to 30% too narrow, by our tests."], "caution": "The crystal's structure or ground state is in some doubt; see the notes after the results.", "values": {"bulk_modulus_GPa": 147, "shear_modulus_GPa": 63.1, "young_modulus_GPa": 166, "poisson_ratio": 0.31, "elastically_stable": true, "elastic_constants_GPa": {"C11": 193, "C12": 109, "C13": 95.9, "C22": 271, "C23": 125, "C33": 221, "C44": 78.6, "C55": 62.0, "C66": 59.6}, "density_g_per_cm3": 7.16, "hydrostatic_bulk_modulus_GPa": 144, "bulk_modulus_bounds_GPa": [144, 149], "shear_modulus_bounds_GPa": [62.4, 63.8], "universal_anisotropy_index": 0.14, "bulk_over_shear_modulus": 2.33, "young_moduli_along_x_y_z_GPa": [136, 181, 150], "linear_compressibilities_along_x_y_z_per_TPa": [3.28, 1.28, 2.37], "longitudinal_sound_speed_km_per_s": 5.68, "transverse_sound_speed_km_per_s": 2.97, "mean_sound_speed_km_per_s": 3.32, "debye_temperature_K": 396, "minimum_lattice_thermal_conductivity_W_per_m_K": 1.0}, "structure": {"cell": {"a": 7.744, "b": 3.899, "c": 16.476}, "sites": [["La", "4c", 0.1156, 0.25, 0.083], ["La", "4c", 0.1339, 0.25, 0.7433], ["Hf", "4c", 0.1211, 0.25, 0.4291], ["O", "4c", 0.2834, 0.25, 0.3322], ["O", "4c", 0.3486, 0.25, 0.498], ["O", "4c", 0.3942, 0.25, 0.6733], ["O", "4c", 0.4097, 0.25, 0.9657], ["O", "4c", 0.4112, 0.25, 0.151]], "relaxed_in": "r²SCAN", "starting_structure": "a calculated one from the Alexandria database"}, "ground_state": {"method": "r²SCAN", "program": "dft", "energy_above_hull_meV_per_atom": 27, "magnetic_order": "none"}, "notes_on_the_results": {"notes": ["The remaining notes are on the crystal's structure and ground state.", "Learned potentials relaxed some other structures of this formula and put them higher, and DFT didn't calculate them, so one may still be lower."]}, "run_times": {"this_property": ["r²SCAN relaxation in a fixed cell for the elastic constants, 7 runs (32 atoms, 36 k-points): from 22 s (4 steps) to 46 s (6 steps) on 16 vCPUs (AMD EPYC), summing to 4.3 min."]}}